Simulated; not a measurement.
{"molecule": "Ru(allyl)", "what": "How (allyl)ruthenium ionises, takes up an electron and breaks into ions, in the gas", "formula": "C3H5Ru", "ligands": {"allyl": "allyl"}, "about": "Each species is calculated as one molecule in vacuum, in its lowest form found. Molecules are chosen to fill series, and some have never been made.", "series": ["The ions of M(allyl), in the gas", "The ions of RuX, in the gas", "The ions of Ru(allyl)ₙ, in the gas", "The ions of Ru(allyl)(CO)ₙ, in the gas", "Ions by the loss of allyl from M(allyl), in the gas", "Ions by the loss of X from RuX, in the gas", "Ions by the loss of allyl from Ru(allyl)ₙ, in the gas", "Ions by the loss of allyl from Ru(allyl)(CO)ₙ, in the gas"], "method": {"program": "PySCF 2.15.1, with density fitting. Our own code converges most of its orbitals, by direct minimisation, moves the atoms, and does some of its sums in a faster order.", "structures": "Relaxed in ωB97X-D3(BJ) and def2-TZVP (def2-SVP on C and H past 12 atoms), with core potentials beyond Kr, and with diffuse s and p functions for an anion. Differences of its forces gave the harmonic vibrations. Hirshfeld's charges and spins rest on spherical, spin-restricted Hartree–Fock atoms in their ground configurations, with fractional fillings.", "search": "A neutral's shapes, conformers and spins were searched with the learned potential OrbMol-v2, and then with DFT. Each ion was relaxed in its likely spins, first in def2-SVP, from the neutral's structure, from forms that the potential proposed and, with up to 8 atoms, from stretched and bent ones. It's the lowest form that any start reached, even if its bonds changed. Other isomers weren't searched for, and may lie lower.", "energies": "Differences of single points on those structures, with all electrons and scalar relativity (X2C), in x2c-TZVPPall with diffuse s, p and d functions (on H, x2c-TZVPall with a diffuse s). Each electronic state is the lowest found in ωB97X-D3(BJ), and the other methods start from it. Open shells are unrestricted, and so is a singlet where that was found to lower it. The main method is ωB97M-V, whose VV10 term is added after convergence, and B2GP-PLYP is a double hybrid. Each species has the spin that is lowest in ωB97M-V, unless all three other functionals put another lower. PBE0, and r²SCAN more so, tend to spread a hole or an extra electron too widely, which makes such ions too stable. An anion counts only if it holds its electron, in ωB97M-V and at its own structure, since the energy of one that doesn't depends on the basis.", "CCSD(T)": "On BHandHLYP's determinant of the same state, in x2c-QZVPPall with diffuse s to f functions (on H, x2c-TZVPPall with diffuse s and p). The empty orbitals are cut to the natural ones with fillings over about 10⁻⁴, and MP2 adds the rest. The valence is correlated, with the outer core of groups 1 to 12 and the filled d shell of groups 13 and 14. It isn't extrapolated to a complete basis.", "shared_terms": "Every method's value includes the same spin–orbit shift, from two-component X2C with Boettger's screening, in a split-valence basis, with 30% exact and 70% non-collinear Slater exchange, whose spin part is scaled where a transition metal's spin would otherwise change. In tests that scaling itself lowered a state by up to 0.14 eV (2% of an ionisation energy), and which states had it isn't recorded. The shift can also miss much of a degenerate level's lowering, which matters most in small radicals of heavy metals. Adiabatic values and thresholds are for 0 K, with the same unscaled zero-point energies. Vertical ones have none. An affinity is positive where the anion lies below the neutral.", "neutrals_whose_search_was_refined_in_PBE0-D3(BJ)_in_dft": ["Ru(allyl)", "allyl"]}, "checks_against_measurements": ["On 24 measured vertical ionisation energies of transition metals' compounds (d⁰ and d¹⁰ halides and oxides, metallocenes and two carbonyls), ωB97M-V is off by a mean of 0.22 eV (2.3%), which passes the limit of 5% that was set beforehand, as do its trends. It had no case like this one, so this counts as unchecked.", "On 23 measured adiabatic ionisation energies of transition metals' compounds (small oxides, carbonyls, Cp compounds and three monofluorides), ωB97M-V is off by a mean of 0.22 eV (2.9%), which passes the limit of 5% that was set beforehand, as do its trends. It had no case like this one, so this counts as unchecked.", "On 36 measured adiabatic electron affinities of transition metals' compounds (mostly oxides and carbonyls, with only two halides), ωB97M-V is off by a mean of 0.20 eV (9.8%), which passes the limit of 12% that was set beforehand, as do its trends. It had no case like this one, so this counts as unchecked.", "On 14 measured vertical detachment energies (two thirds of them of metal halides' closed-shell anions), ωB97M-V is off by a mean of 0.13 eV (2.7%), but that is too few to judge. It gave no value for 1 more. Its mean signed error is -2.0%, and its largest is 0.22 eV. Its differences between related molecules are 17% off, and 5 of the 5 that are clearly not zero have the right sign. The other methods' mean errors are PBE0-D3(BJ) 11.1% on 14, r²SCAN-D4 15.0% on 14, B2GP-PLYP-D3(BJ) 5.4% on 14, CCSD(T) 1.2% on 14.", "On 16 measured thresholds of dissociative ionisation (of halomethanes, three hydrides and three carbonyls), ωB97M-V is off by a mean of 0.25 eV (2.1%), which passes the limit of 3% that was set beforehand, as do its trends. It had no case like this one, so this counts as unchecked.", "Vertical affinities and the other thresholds have no check of their own."], "check_of_the_search": "120 of these molecules, of up to 25 atoms, were drawn at random and calculated again from other starts, with twice the search. Of 63 main-group ones, 59 kept their ionisation energies and adiabatic affinity within 0.05 eV (about 0.5% of an ionisation energy), and in 1 a value changed by over 0.2 eV or only one search found the ion. Of 57 with a transition metal, 54 kept their ionisation energies and adiabatic affinity within 0.05 eV (about 0.5% of an ionisation energy), and in none a value changed by over 0.2 eV or only one search found the ion.", "check_in_a_second_code": "Psi4 1.11 repeated ωB97M-V's single points for 56 small molecules drawn at random, from its own first guess and with no search for the electronic state. Of 99 adiabatic ionisation energies and affinities, 88 agree within 0.02 eV (about 0.2% of an ionisation energy, or 1% of an affinity), and 9 differ by over 0.1 eV. In 8 of those Psi4's total energies are the higher, as they would be if it stopped in a higher state. The median difference is 0.3 meV. ", "doubts": ["One determinant may give only part of the spin–orbit lowering of the free Ru, so thresholds that produce it may be too high.", "One determinant may give only part of the spin–orbit lowering of the free Ru⁺, so thresholds that produce it may be too high.", "One determinant may give only part of the spin–orbit lowering of the free Ru⁻, so thresholds that produce it may be too high.", "Some of these results are doubtful; see the notes after them."], "ionisation": {"vertical_ionisation_energy": {"eV": {"ωB97M-V": 6.62, "PBE0-D3(BJ)": 6.57, "r²SCAN-D4": 6.58, "B2GP-PLYP-D3(BJ)": 6.71, "CCSD(T)": 6.68}, "agreement": "They agree on its sign, and span 0.14 eV (2% of ωB97M-V's).", "of_which_eV": {"spin–orbit": 0.01}}, "adiabatic_ionisation_energy": {"eV": {"ωB97M-V": 6.49, "PBE0-D3(BJ)": 6.49, "r²SCAN-D4": 6.52, "B2GP-PLYP-D3(BJ)": 6.63, "CCSD(T)": 6.6}, "agreement": "They agree on its sign, and span 0.14 eV (2% of ωB97M-V's).", "of_which_eV": {"zero-point": 0.03, "spin–orbit": 0.01}}, "the_ion's_relaxation_from_the_neutral's_structure_in_ωB97M-V_eV": -0.16, "the_orbital_that_is_emptied_in_ωB97M-V": {"percent_on": {"Ru 4d": 98}, "rms_radius_Å": 1.1, "without_that_electron_it_is_a": "triplet"}}, "attachment": {"vertical_electron_affinity": {"eV": {"ωB97M-V": 0.27, "PBE0-D3(BJ)": 0.37, "r²SCAN-D4": 0.47, "B2GP-PLYP-D3(BJ)": 0.33, "CCSD(T)": 0.45}, "agreement": "They agree on its sign, and span 0.20 eV (74% of ωB97M-V's)."}, "adiabatic_electron_affinity": {"eV": {"ωB97M-V": 0.3, "PBE0-D3(BJ)": 0.39, "r²SCAN-D4": 0.5, "B2GP-PLYP-D3(BJ)": 0.35, "CCSD(T)": 0.48}, "agreement": "They agree on its sign, and span 0.20 eV (67% of ωB97M-V's).", "of_which_eV": {"zero-point": 0.02}}, "anion's_vertical_detachment_energy": {"eV": {"ωB97M-V": 0.28, "PBE0-D3(BJ)": 0.37, "r²SCAN-D4": 0.48, "B2GP-PLYP-D3(BJ)": 0.33, "CCSD(T)": 0.45}, "agreement": "They agree on its sign, and span 0.20 eV (71% of ωB97M-V's)."}, "the_ion's_relaxation_from_the_neutral's_structure_in_ωB97M-V_eV": 0.0, "the_extra_electron's_orbital_in_the_relaxed_anion_in_ωB97M-V": {"percent_on": {"Ru 5s": 72, "Ru 4d": 5, "beyond the free atoms' filled and partly filled shells": 19}, "rms_radius_Å": 2.9, "note": "One of the two states is a broken-symmetry singlet, which can make this orbital too local.", "without_that_electron_it_is_a": "doublet"}}, "breaking": {"a_threshold_is": "The least energy that an electron has to bring, for two parts at rest in their lowest forms. An ion can appear later than that, since no barrier or rate of breaking is calculated, and attachment happens only at the molecule's resonances, which aren't calculated either. A negative threshold means that the step gives out energy. To break a bond into neutrals or an ion pair, an electron usually has to excite the molecule first, which can take several eV more than the energy given. Only the breaks that are listed were calculated, and another, such as one within a ligand or the loss of H2 or HX, may need less.", "breaks": [{"parts": [{"species": "Ru", "name": "ruthenium atom", "spins": {"Ru": "quintet", "Ru⁺": "quartet", "Ru⁻": "quartet"}, "in_ωB97M-V_eV": {"adiabatic ionisation energy": 6.88, "adiabatic electron affinity": 0.95}}, {"species": "allyl", "name": "allyl radical", "spins": {"allyl": "doublet", "allyl⁺": "singlet", "allyl⁻": "singlet"}, "in_ωB97M-V_eV": {"adiabatic ionisation energy": 8.01, "adiabatic electron affinity": 0.49}}], "thresholds": [{"bond dissociation energy at 0 K": "Ru(allyl) → Ru + allyl", "eV": {"ωB97M-V": 2.78, "PBE0-D3(BJ)": 2.6, "r²SCAN-D4": 2.66, "B2GP-PLYP-D3(BJ)": 2.87, "CCSD(T)": 2.82}, "agreement": "They agree on its sign, and span 0.27 eV (10% of ωB97M-V's).", "of_which_eV": {"zero-point": -0.1, "spin–orbit": -0.01}}, {"dissociative ionisation": "e⁻ + Ru(allyl) → Ru⁺ + allyl + 2 e⁻", "eV": {"ωB97M-V": 9.66, "PBE0-D3(BJ)": 9.91, "r²SCAN-D4": 10.17, "B2GP-PLYP-D3(BJ)": 10.03, "CCSD(T)": 10.04}, "agreement": "They agree on its sign, and span 0.51 eV (5% of ωB97M-V's).", "of_which_eV": {"zero-point": -0.1, "spin–orbit": -0.16}, "dissociation_energy_of_Ru(allyl)⁺_into_these_in_ωB97M-V_eV": 3.17}, {"dissociative ionisation": "e⁻ + Ru(allyl) → Ru + allyl⁺ + 2 e⁻", "eV": {"ωB97M-V": 10.79, "PBE0-D3(BJ)": 10.79, "r²SCAN-D4": 10.96, "B2GP-PLYP-D3(BJ)": 10.85, "CCSD(T)": 10.91}, "agreement": "They agree on its sign, and span 0.17 eV (2% of ωB97M-V's).", "of_which_eV": {"zero-point": -0.03, "spin–orbit": -0.01}, "dissociation_energy_of_Ru(allyl)⁺_into_these_in_ωB97M-V_eV": 4.3}, {"dissociative attachment": "e⁻ + Ru(allyl) → Ru⁻ + allyl", "eV": {"ωB97M-V": 1.83, "PBE0-D3(BJ)": 1.82, "r²SCAN-D4": 1.82, "B2GP-PLYP-D3(BJ)": 2.01, "CCSD(T)": 1.8}, "agreement": "They agree on its sign, and span 0.21 eV (11% of ωB97M-V's).", "of_which_eV": {"zero-point": -0.1, "spin–orbit": -0.02}, "dissociation_energy_of_Ru(allyl)⁻_into_these_in_ωB97M-V_eV": 2.15}, {"dissociative attachment": "e⁻ + Ru(allyl) → Ru + allyl⁻", "eV": {"ωB97M-V": 2.29, "PBE0-D3(BJ)": 2.2, "r²SCAN-D4": 2.32, "B2GP-PLYP-D3(BJ)": 2.41, "CCSD(T)": 2.35}, "agreement": "They agree on its sign, and span 0.21 eV (9% of ωB97M-V's).", "of_which_eV": {"zero-point": -0.17, "spin–orbit": -0.01}, "dissociation_energy_of_Ru(allyl)⁻_into_these_in_ωB97M-V_eV": 2.6}, {"ion pair": "e⁻ + Ru(allyl) → Ru⁺ + allyl⁻ + e⁻", "eV": {"ωB97M-V": 9.17, "PBE0-D3(BJ)": 9.51, "r²SCAN-D4": 9.83, "B2GP-PLYP-D3(BJ)": 9.56, "CCSD(T)": 9.56}, "agreement": "They agree on its sign, and span 0.66 eV (7% of ωB97M-V's).", "of_which_eV": {"zero-point": -0.17, "spin–orbit": -0.16}}]}], "notes": ["In ωB97M-V the lowest dissociative ionisation here is e⁻ + Ru(allyl) → Ru⁺ + allyl + 2 e⁻, at 9.66 eV. It's the lowest in the other methods too.", "In ωB97M-V the lowest dissociative attachment here is e⁻ + Ru(allyl) → Ru⁻ + allyl, at 1.83 eV. It's the lowest in the other methods too."]}, "structures": [{"species": "Ru(allyl)", "spin": "doublet", "⟨S²⟩_in_ωB97M-V": 0.76, "in_ωB97X-D3(BJ)": {"parts": [{"part": "Ru", "count": 1, "Hirshfeld_charge_e": 0.3, "Hirshfeld_spin": 1.01}, {"part": "allyl", "count": 1, "distances_Å": {"Ru–C": [2.021, 2.069, 2.069]}, "Hirshfeld_charge_e": -0.3, "Hirshfeld_spin": -0.01}], "zero_point_energy_eV": 1.905, "atoms_Å": "Ru 0.000 0.000 0.000; C -0.099 1.962 -0.649; C -0.515 1.819 0.714; C -1.595 0.909 0.953; H -0.856 2.058 -1.429; H 0.810 2.523 -0.852; H 0.084 2.213 1.533; H -2.463 0.929 0.291; H -1.839 0.659 1.983"}}, {"species": "Ru(allyl)⁺", "spin": "triplet", "⟨S²⟩_in_ωB97M-V": 2.02, "spins_relaxed": ["singlet", "triplet", "quintet"], "electronic_energies_of_other_low_spins_over_this_one_eV": {"singlet": {"ωB97M-V": 0.37, "PBE0-D3(BJ)": 0.4, "r²SCAN-D4": 0.4, "B2GP-PLYP-D3(BJ)": 0.36, "note": "This is a mixture of spins (⟨S²⟩ is 0.98 in ωB97M-V), so the pure singlet's gap may differ much. It's probably about twice as large."}}, "starts_relaxed": {"by the learned potential": 46, "by DFT": 6}, "in_ωB97X-D3(BJ)": {"parts": [{"part": "Ru", "count": 1, "Hirshfeld_charge_e": 0.75, "Hirshfeld_spin": 1.99}, {"part": "allyl", "count": 1, "distances_Å": {"Ru–C": [2.097, 2.097, 2.124]}, "Hirshfeld_charge_e": 0.25, "Hirshfeld_spin": 0.01}], "zero_point_energy_eV": 1.935, "atoms_Å": "Ru 0.000 0.000 0.000; C 0.332 2.036 -0.380; C 1.564 1.350 -0.495; C 1.561 0.246 -1.379; H 0.184 2.743 0.429; H -0.270 2.206 -1.274; H 2.350 1.477 0.244; H 1.024 0.321 -2.326; H 2.384 -0.462 -1.359"}}, {"species": "Ru(allyl)⁻", "spin": "singlet", "⟨S²⟩_in_ωB97M-V": 0.88, "spins_relaxed": ["singlet", "triplet", "quintet"], "electronic_energies_of_other_low_spins_over_this_one_eV": {"triplet": {"ωB97M-V": 0.07, "PBE0-D3(BJ)": 0.01, "r²SCAN-D4": 0.04, "B2GP-PLYP-D3(BJ)": 0.02}, "quintet": {"ωB97M-V": 0.4, "PBE0-D3(BJ)": 0.35, "r²SCAN-D4": 0.33, "B2GP-PLYP-D3(BJ)": 0.53}}, "starts_relaxed": {"by the learned potential": 42, "by DFT": 6}, "in_ωB97X-D3(BJ)": {"parts": [{"part": "Ru", "count": 1, "Hirshfeld_charge_e": -0.41, "Hirshfeld_spin": -0.08}, {"part": "allyl", "count": 1, "distances_Å": {"Ru–C": [2.022, 2.073, 2.073]}, "Hirshfeld_charge_e": -0.59, "Hirshfeld_spin": 0.08}], "zero_point_energy_eV": 1.881, "atoms_Å": "Ru 0.000 0.000 0.000; C -0.098 1.963 -0.660; C -0.523 1.822 0.705; C -1.606 0.909 0.944; H -0.849 2.077 -1.447; H 0.814 2.528 -0.852; H 0.074 2.217 1.526; H -2.483 0.935 0.293; H -1.847 0.668 1.980"}}], "notes_on_the_results": {"doubts": ["ωB97M-V is 0.39 eV from CCSD(T) for e⁻ + Ru(allyl) → Ru⁺ + allyl⁻ + e⁻ (and over 0.35 eV for 1 more threshold), so the main value is unsure.", "CCSD(T) is unsure, since its triples move it by 0.77 eV for e⁻ + Ru(allyl) → Ru⁺ + allyl + 2 e⁻ (and over 0.6 eV for 3 more thresholds).", "The triplet of Ru(allyl)⁻ lies too close to its singlet to be sure of its spin.", "In ωB97M-V, Ru(allyl)⁻ is a mixture of spins (⟨S²⟩ is 0.88, against 0.00 for a pure singlet), and no energy is corrected for that.", "The run of Ru(allyl)⁻ with spin–orbit coupling didn't converge in its own spin, so its values lack that shift.", "In ωB97M-V, Ru(allyl)⁻ at the neutral's structure is a mixture of spins (⟨S²⟩ is 0.88, against 0.00 for a pure singlet), and no energy is corrected for that.", "The run of Ru(allyl)⁻ at the neutral's structure with spin–orbit coupling didn't converge in its own spin, so its values lack that shift."]}, "run_times": ["ωB97X-D3(BJ) relaxations of a neutral species, with its vibrations, and its single points in four functionals and with spin–orbit coupling, and its ions at that structure, its Hartree–Fock orbitals and its dipole in small fields, in PySCF, 3 runs (1 to 9 atoms): 232 to 1,168 s each on 4 vCPUs (AMD EPYC).", "CCSD(T) in a quadruple-zeta basis, in PySCF, 6 runs (9 atoms): 301 to 884 s each on 16 vCPUs (AMD EPYC, Intel Xeon).", "search over the ions' shapes, conformers and spins, with the learned potential OrbMol-v2, 2 runs (8 to 9 atoms): 38 to 39 s each on 4 vCPUs (AMD EPYC, Intel Xeon).", "ωB97X-D3(BJ) relaxations of a cation, with its vibrations, and its single points in four functionals and with spin–orbit coupling, in PySCF, 3 runs (1 to 9 atoms): 106 to 805 s each on 4 vCPUs (AMD EPYC).", "ωB97X-D3(BJ) relaxations of an anion, with its vibrations, and its single points in four functionals and with spin–orbit coupling, in PySCF, 3 runs (1 to 9 atoms): 84 to 1,515 s each on 4 vCPUs (AMD EPYC).", "CCSD(T) in a quadruple-zeta basis, in PySCF, 6 runs (1 to 8 atoms): 22 to 119 s each on 4 vCPUs (AMD EPYC).", "a repeat of two charges' ωB97M-V single points, for the orbital between them, in PySCF, 2 runs (9 atoms): 168 to 196 s each on 4 vCPUs (Intel Xeon)."]}